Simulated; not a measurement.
{"series": "A molecule breaks one of a surface atom's bonds (the etchant: HCl; the proton's relay: none; the surface: Si(110), with one H on each top Si atom; the site: 1; the atom's end groups at first: F; the kind of bond: one to the solid; the earlier steps' gas: HF)", "what_changes": "the number of earlier steps on that atom, and where an atom has unlike bonds the one that breaks", "about": "These values are gathered from the members' own records, and the series may have further members that aren't given here. A pair of members is compared in the methods that have both. The methods disagree on it if two put it in opposite orders, each by more than any stated margin, and it's otherwise too close to tell if one is within that margin. Signs are counted likewise. A percentage is null where the mean size is within the margin. Agreement between methods doesn't show that they're right.", "quantities": [{"quantity": "the barrier from the lowest earlier minimum on the surface to the saddle, in eV"}, {"quantity": "the largest rise on the whole way from the reactants to the products, any desorption included, in eV"}, {"quantity": "the saddle's energy from the gas, in eV"}, {"quantity": "the adsorption energy, in eV", "methods_and_checks": ["Plane-wave PAW DFT on slabs in VASP 6.6.1, with no zero-point terms. A learned potential proposed the structures, r²SCAN+rVV10 converged them, and any other method is a single point on those. Where 17 saddles from the same search were set against experiments, mostly for small molecules on silicon and metals, r²SCAN+rVV10's energy from the gas was off by 0.38 eV on average (70% of their mean size), and too low in 16. Against seven measured activation energies of eliminations from silanes, halodisilanes and germanes in the gas, r²SCAN+rVV10 with zero-point terms was off by 0.18 eV on average (8%), and missed our mark on the changes between like reactions (0.28 eV off, or about 100% of their mean size). On those molecules ωB97M-V (7%) and CCSD(T) (5%) met our marks. The highest step of one atom's removal didn't predict the measured activation energies of eight whole etches of Si and SiO₂, and missed our mark. Three of those, all by halogens or their atoms, had a stage for which no path to a stable product was found, and the other five were off by 0.8 eV on average (about 80%). These checks, and any counts of repeated searches, are from calculations in our DFT code, another code. The quickest 26 of 28 steps that were searched afresh in both codes had the same sort of outcome, though in one a search found only a part of the path. Their r²SCAN+rVV10 barriers and other energies differed by a mean 0.018 eV (under 2%), and by at most 0.05 eV but for two reaction energies (0.13 and 0.28 eV), whose searches probably found different products. The other 2 weren't compared. RPBE has no dispersion term, so can put a state that dispersion binds, as it does a large adsorbed molecule, far too high. The methods' agreement is therefore also counted without it. A value “on a cluster” is a hybrid's on the slab, corrected to the named method on a cluster that is cut from it, and so isn't independent of that hybrid's."], "agreement": {"margin": 0.03, "all methods but CCSD(T) on a cluster and RPBE and ωB97M-V on a cluster": {"on_each_pair's_order": {"agree": 3, "disagree": 0, "too_close_to_tell": 7}}, "all methods": {"on_each_pair's_order": {"agree": 0, "disagree": 0, "too_close_to_tell": 10}}, "HSE06-D3(BJ) against r²SCAN+rVV10": {"on_each_pair's_order": {"agree": 3, "disagree": 0, "too_close_to_tell": 7}, "mean_difference": -0.016, "mean_absolute_difference_as_percent_of_the_mean_size": 7.5}, "rev-vdW-DF2 against r²SCAN+rVV10": {"on_each_pair's_order": {"agree": 3, "disagree": 0, "too_close_to_tell": 7}, "mean_difference": 0.004, "mean_absolute_difference_as_percent_of_the_mean_size": 1.9}, "RPBE against r²SCAN+rVV10": {"on_each_pair's_order": {"agree": 1, "disagree": 0, "too_close_to_tell": 9}, "mean_difference": 0.212, "mean_absolute_difference_as_percent_of_the_mean_size": 99.1}, "ωB97M-V on a cluster against r²SCAN+rVV10": {"on_each_pair's_order": {"agree": 3, "disagree": 0, "too_close_to_tell": 7}, "mean_difference": 0.006, "mean_absolute_difference_as_percent_of_the_mean_size": 4.7}, "CCSD(T) on a cluster against r²SCAN+rVV10": {"on_each_pair's_order": {"agree": 0, "disagree": 0, "too_close_to_tell": 6}, "mean_difference": 0.015, "mean_absolute_difference_as_percent_of_the_mean_size": 6.7}}}, {"quantity": "the reaction energy, in eV", "methods_and_checks": ["Plane-wave PAW DFT on slabs in VASP 6.6.1, with no zero-point terms. A learned potential proposed the structures, r²SCAN+rVV10 converged them, and any other method is a single point on those. Where 17 saddles from the same search were set against experiments, mostly for small molecules on silicon and metals, r²SCAN+rVV10's energy from the gas was off by 0.38 eV on average (70% of their mean size), and too low in 16. Against seven measured activation energies of eliminations from silanes, halodisilanes and germanes in the gas, r²SCAN+rVV10 with zero-point terms was off by 0.18 eV on average (8%), and missed our mark on the changes between like reactions (0.28 eV off, or about 100% of their mean size). On those molecules ωB97M-V (7%) and CCSD(T) (5%) met our marks. The highest step of one atom's removal didn't predict the measured activation energies of eight whole etches of Si and SiO₂, and missed our mark. Three of those, all by halogens or their atoms, had a stage for which no path to a stable product was found, and the other five were off by 0.8 eV on average (about 80%). These checks, and any counts of repeated searches, are from calculations in our DFT code, another code. The quickest 26 of 28 steps that were searched afresh in both codes had the same sort of outcome, though in one a search found only a part of the path. Their r²SCAN+rVV10 barriers and other energies differed by a mean 0.018 eV (under 2%), and by at most 0.05 eV but for two reaction energies (0.13 and 0.28 eV), whose searches probably found different products. The other 2 weren't compared. RPBE has no dispersion term, so can put a state that dispersion binds, as it does a large adsorbed molecule, far too high. The methods' agreement is therefore also counted without it. A value “on a cluster” is a hybrid's on the slab, corrected to the named method on a cluster that is cut from it, and so isn't independent of that hybrid's."], "agreement": {"margin": 0.03, "all methods but CCSD(T) on a cluster and RPBE and ωB97M-V on a cluster": {"on_each_pair's_order": {"agree": 10, "disagree": 0}}, "all methods": {"on_each_pair's_order": {"agree": 10, "disagree": 0}}, "HSE06-D3(BJ) against r²SCAN+rVV10": {"on_each_pair's_order": {"agree": 10, "disagree": 0}, "mean_difference": 0.086, "mean_absolute_difference_as_percent_of_the_mean_size": 9.7}, "rev-vdW-DF2 against r²SCAN+rVV10": {"on_each_pair's_order": {"agree": 10, "disagree": 0}, "mean_difference": 0.074, "mean_absolute_difference_as_percent_of_the_mean_size": 8.3}, "RPBE against r²SCAN+rVV10": {"on_each_pair's_order": {"agree": 10, "disagree": 0}, "mean_difference": 0.274, "mean_absolute_difference_as_percent_of_the_mean_size": 65.4}, "ωB97M-V on a cluster against r²SCAN+rVV10": {"on_each_pair's_order": {"agree": 6, "disagree": 0}, "mean_difference": -0.0525, "mean_absolute_difference_as_percent_of_the_mean_size": 5.0}, "CCSD(T) on a cluster against r²SCAN+rVV10": {"on_each_pair's_order": {"agree": 3, "disagree": 0}, "mean_difference": 0.0267, "mean_absolute_difference_as_percent_of_the_mean_size": 6.4}}}]}